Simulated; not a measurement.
{"formula": "BaP2O6", "space_group": "P2_1/c", "property": "band gap", "method": {"name": "HSE06, without phonons or spin–orbit coupling, but for the values that name the coupling", "program": "dft"}, "values": {"band_gap_eV": 7.55, "gap_type": "direct", "valence_top_at": "Γ", "conduction_bottom_at": "Γ", "least_direct_gap_eV": 7.55, "band_gap_with_spin_orbit_eV": 7.55}, "structure": {"cell": {"a": 7.539, "b": 6.932, "c": 11.783, "beta": 124.72}, "sites": [["Ba", "4e", 0.1805, 0.0967, 0.3236], ["P", "4e", 0.2069, 0.7045, 0.5781], ["P", "4e", 0.4565, 0.6068, 0.3363], ["O", "4e", 0.0648, 0.6836, 0.6281], ["O", "4e", 0.1134, 0.7255, 0.9357], ["O", "4e", 0.2901, 0.0302, 0.8174], ["O", "4e", 0.3171, 0.0029, 0.1021], ["O", "4e", 0.4069, 0.6591, 0.1849], ["O", "4e", 0.4985, 0.7087, 0.9128]], "relaxed_in": "r²SCAN", "starting_structure": "a measured one from the Crystallography Open Database"}, "ground_state": {"method": "r²SCAN", "program": "dft", "energy_above_hull_meV_per_atom": 0, "band_gap_eV": 6.39, "magnetic_order": "none"}, "notes_on_the_results": {"notes": ["Spin–orbit coupling doesn't change the gap in r²SCAN on this structure, and so is taken not to change HSE06's."], "on_the_method": {"known_error": "In our tests on 19 crystals other than halides to which it gave over 6 eV, HSE06 missed the measured gap, mostly an edge of absorption, by 0.65 eV on average, and was usually too narrow."}}, "run_times": {"this_property": ["HSE06 single point with band energies (36 atoms, 12 k-points, bands at 6 k-points): 35 s on 16 vCPUs (AMD EPYC).", "r²SCAN+SOC single point with band energies (36 atoms, 24 k-points, with a search for the band edges over many further k-points): 37 s on 16 vCPUs (AMD EPYC).", "Together these used 19 vCPU-minutes.", "Of these, the runs added for a study of the band edges with spin–orbit coupling (methods run: r²SCAN+SOC) used 9.9 vCPU-minutes.", "A calculation may also rest on runs that weren't added for it."]}}